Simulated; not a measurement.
{"formula": "SiC", "space_group": "R3m", "property": "refractive index and optical absorption", "method": {"name": "r²SCAN by independent particles, moved to HSE06's gap, without excitons, local fields, phonons or spin–orbit coupling", "program": "dft", "known_error": "In our tests on 54 crystals with direct gaps over 1.2 eV, it missed the refractive index measured below the gap by 3% on average, while Abbe numbers were about a quarter too high, and absorption near the edge was often only half the measured."}, "notes": ["The onsets share the error of HSE06's gap. In our tests on 150 semiconductors to which it gave 1 to 4 eV, HSE06 missed the measured gap by 0.3 eV on average, and was up to about 1 eV too narrow in ionic ones.", "Coordinates of k are in the reciprocal axes of the conventional cell.", "The remaining notes are on the crystal's structure and ground state.", "The gap in r²SCAN is typically 20 to 30% too narrow, by our tests."], "caution": "The crystal's structure or ground state is in some doubt; see the notes after the results.", "values": {"refractive_index_at_long_wavelengths": 2.5, "electronic_permittivity": 6.24, "refractive_index_at_589_nm": 2.57, "refractive_index_at_589_nm_by_polarisation": {"across c": 2.56, "along c": 2.6}, "birefringence_at_long_wavelengths": 0.032, "birefringence_at_589_nm": 0.04, "abbe_number": 31, "onset_of_direct_absorption_at_1_per_μm_eV": 4.53, "onset_above_band_gap_eV": 1.8, "onset_of_direct_absorption_at_10_per_μm_eV": 5.61, "direct_absorption_at_589_nm_per_μm": 0, "efficiency_of_an_ideal_solar_cell_0.5_μm_thick_by_direct_absorption_percent": 0.0}, "measured": ["Measured on SiC (phase not stated): electronic permittivity 6.7 (approximate).", "Measured on SiC (α): electronic permittivity 6.7 (from n squared).", "Measured on SiC (phase not stated): electronic permittivity 6.7 (table mostly at 300 K).", "Measured on SiC (6H, P63mc): refractive index 2.6894 (at 498 nm).", "Measured on SiC (moissanite, hexagonal, P63mc): refractive index 2.65 (single crystal, at 589 nm, in the basal plane).", "Measured on SiC (moissanite, hexagonal, P63mc): refractive index 2.69 (single crystal, at 589 nm, along c).", "Measured on SiC (moissanite, P63mc): refractive index 2.69 (single crystal).", "Measured on SiC (6H, P63mc): refractive index 2.6273 (at 671 nm, in the basal plane).", "Measured on SiC (6H, P63mc): refractive index 2.68 (at 620 nm, along c, 293 K).", "Measured on SiC (phase not stated): refractive index 2.68 (average).", "Measured on SiC (6H, P63mc): refractive index 2.55 (in the basal plane, 300 K, infrared).", "Measured on SiC (phase not stated): refractive index 2.6696 (at 656.3 nm, along c, uniaxial polytype, not named).", "Measured on SiC (phase not stated): size of the birefringence 0.043 (single crystal, at 589 nm).", "Measured on SiC (moissanite, P63mc): size of the birefringence 0.043 (synthetic)."], "structure": {"cell": {"a": 3.079, "c": 143.503}, "sites": [["Si", "3a", 0, 0, 0], ["Si", "3a", 0, 0, 0.0351], ["Si", "3a", 0, 0, 0.0877], ["Si", "3a", 0, 0, 0.1404], ["Si", "3a", 0, 0, 0.193], ["Si", "3a", 0, 0, 0.2456], ["Si", "3a", 0, 0, 0.2983], ["Si", "3a", 0, 0, 0.3509], ["Si", "3a", 0, 0, 0.4035], ["Si", "3a", 0, 0, 0.4386], ["Si", "3a", 0, 0, 0.5088], ["Si", "3a", 0, 0, 0.5439], ["Si", "3a", 0, 0, 0.614], ["Si", "3a", 0, 0, 0.6491], ["Si", "3a", 0, 0, 0.7193], ["Si", "3a", 0, 0, 0.7895], ["Si", "3a", 0, 0, 0.8246], ["Si", "3a", 0, 0, 0.8947], ["Si", "3a", 0, 0, 0.9298], ["C", "3a", 0, 0, 0.0132], ["C", "3a", 0, 0, 0.0483], ["C", "3a", 0, 0, 0.1009], ["C", "3a", 0, 0, 0.1535], ["C", "3a", 0, 0, 0.2062], ["C", "3a", 0, 0, 0.2588], ["C", "3a", 0, 0, 0.3115], ["C", "3a", 0, 0, 0.3641], ["C", "3a", 0, 0, 0.4167], ["C", "3a", 0, 0, 0.4518], ["C", "3a", 0, 0, 0.5219], ["C", "3a", 0, 0, 0.557], ["C", "3a", 0, 0, 0.6272], ["C", "3a", 0, 0, 0.6623], ["C", "3a", 0, 0, 0.7325], ["C", "3a", 0, 0, 0.8026], ["C", "3a", 0, 0, 0.8377], ["C", "3a", 0, 0, 0.9079], ["C", "3a", 0, 0, 0.943]], "relaxed_in": "r²SCAN", "starting_structure": "a calculated one from the Materials Project"}, "ground_state": {"method": "r²SCAN", "program": "dft", "energy_above_hull_meV_per_atom": 0, "magnetic_order": "none"}, "notes_on_the_results": {"notes": ["Every transition is moved up by 0.58 eV, which makes the least direct gap 3.94 eV, as in HSE06. The band gap in HSE06 is 2.73 eV, and without phonons nothing is absorbed between the two.", "The transition across r²SCAN's least direct gap, at the zone-boundary point k = (0.5, 0, 0.5), is forbidden or nearly so: its Kane energy 2|p|²/m is under 0.01 eV. The first transition at that point whose mean Kane energy is 1 eV or more lies 0.75 eV higher.", "Direct absorption that is under 1 per μm, but can still matter in a thick piece, begins at the least direct gap of 3.94 eV.", "Some polarisation reaches 1 per μm at 4.49 eV, and at 4.63 eV all of them do, a spread of 0.14 eV. By axis, it is first reached at 4.63 eV across c and 4.49 eV along c.", "Up to 11 eV, the mean ε₂, smoothed, has peaks of 18 at 8.1 eV and 14 at 9.4 eV.", "Sunlight (AM1.5G) offers 3.7 mA/cm² above the band gap of 2.73 eV, of which a film 500 nm thick on a mirror, with no reflection at its front, absorbs 0.0 by direct transitions. With only the radiative loss of a perfect absorber with that gap, a film's efficiency would be 0.0%. With so indirect a gap a real film also absorbs with a phonon's help, as silicon does, and could be far more efficient.", "The remaining notes are on the crystal's structure and ground state.", "One structure of this formula that might lie lower, SiC (a second form in space group R3m, with 98 atoms in its primitive cell), went uncalculated, so the energy above the hull may be too low."]}, "run_times": {"this_property": ["HSE06 single point with band energies (38 atoms, 64 k-points, bands at 2 k-points): 89 s on 16 vCPUs (AMD EPYC).", "r²SCAN single point with independent-particle optics, 2 runs (38 atoms, 100 k-points): 17 s (1 k-point for the optics, 54 empty bands) and 7.9 min (94 empty bands) on 16 vCPUs (AMD EPYC).", "Together these used 2.6 vCPU-hours."]}}